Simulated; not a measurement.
{"formula": "Na3Sn2ClF6", "space_group": "R-3c", "property": "the gap and the moments in a hybrid functional", "method": {"name": "a hybrid functional, starting from the crystal as relaxed in r²SCAN", "program": "dft", "settings": {"hybrid": "r2SCANh"}, "run_in": "r²SCANh", "as_run": ["The DFT code calculated the crystal as relaxed in r²SCAN, with no atom moved, in r²SCANh, which has 10% exact exchange at every range, with the rest of exchange and correlation from r²SCAN."], "in_general": "Bands and any moments are made self-consistent in the hybrid from the ground state's magnetic order, with atoms held and without spin–orbit coupling. The less a crystal screens, the more exact exchange it needs. In our tests against 125 nonmagnetic solids' measured gaps, HSE06 was mostly nearer where PBE0 gave under 5 eV, which averaged 0.5 too wide. PBE0 was nearer above. Beyond 6.5 eV both fell short. The DFT code gives the levels and the moments, and our own scripts find the band edges among them."}, "notes": ["The DFT code calculated the crystal as relaxed in r²SCAN, with no atom moved, in r²SCANh, which has 10% exact exchange at every range, with the rest of exchange and correlation from r²SCAN."], "values": {"band_gap_by_r²SCANh_in_eV": 4.27}, "structure": {"cell": {"a": 5.722, "c": 42.993}, "sites": [["Na", "6b", 0, 0, 0], ["Na", "12c", 0, 0, 0.1844], ["Sn", "12c", 0, 0, 0.1081], ["Cl", "6a", 0, 0, 0.25], ["F", "36f", 0.0434, 0.418, 0.3069]], "relaxed_in": "r²SCAN", "starting_structure": "a calculated one from the Materials Cloud three-dimensional crystals database, as copied in the data set Massive Atomic Diversity"}, "notes_on_the_results": {"notes": ["Band gap (r²SCANh): 4.27 eV, indirect, from the zone-boundary point k = (0, 0.5, 1) to a point near k = (0.32, 0.33, 1.12). The least direct gap is 4.50 eV, at a point near k = (0.27, 0.37, 0.93). r²SCAN's own gap is 3.66 eV, and its least direct gap is 3.88 eV. Here k is in the reciprocal axes of the conventional cell."]}, "run_times": {"this_calculation": ["r²SCANh single point with band energies (24 atoms, 16 k-points, bands at 4 k-points): 42 s on 16 vCPUs (Intel Xeon)."]}}